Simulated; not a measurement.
{"formula": "FrK2At3", "space_group": "P-3m1", "property": "band gap", "method": {"name": "HSE06, without phonons or spin–orbit coupling, but for the values that name the coupling", "program": "dft", "known_error": "We have no test against measurement on compounds of At, and in our tests on ten ionic halides to which it gave 4 to 6 eV, HSE06 was 1.1 to 2.6 eV narrower than the measured band gap."}, "notes": ["The change that spin–orbit coupling makes to the gap is from HSE06 made self-consistent with it.", "The remaining notes are on the crystal's structure and ground state.", "Nearly all the compounds of At and Fr from which the hull is built are copies of like elements' compounds, so a missing competing phase is likelier than usual.", "Spin–orbit coupling, left out unless a result names it, is strong in At. In our r²SCAN tests it raised four astatides' formation energies by 0.2 eV per At atom, lowered KAtF₄'s by as much, and narrowed the astatides' gaps by up to 0.9 eV."], "values": {"band_gap_eV": 3.77, "gap_type": "direct", "valence_top_at": "Γ", "conduction_bottom_at": "Γ", "least_direct_gap_eV": 3.77, "band_gap_with_spin_orbit_eV": 2.85, "least_direct_gap_with_spin_orbit_eV": 2.85}, "structure": {"cell": {"a": 5.222, "c": 13.064}, "sites": [["Fr", "1a", 0, 0, 0], ["K", "2d", "1/3", "2/3", 0.3471], ["At", "1b", 0, 0, 0.5], ["At", "2d", "1/3", "2/3", 0.8051]], "relaxed_in": "r²SCAN+rVV10", "starting_structure": "a guess, made by putting other elements into another crystal's structure, with its cell estimated from like compounds, by learned potentials and a fit to DFT's volumes"}, "ground_state": {"method": "r²SCAN+rVV10", "program": "dft", "energy_above_hull_meV_per_atom": 26, "band_gap_eV": 3.36, "band_gap_with_spin_orbit_eV": 2.53, "magnetic_order": "none"}, "run_times": {"this_property": ["HSE06 single point with band energies (6 atoms, 36 k-points, bands at 3 k-points): 14 s on 16 vCPUs (AMD EPYC).", "HSE06 single point (6 atoms, 36 k-points): 17 s on 16 vCPUs (Intel Xeon).", "HSE06+SOC single point (6 atoms, 36 k-points): 4.7 min on 32 vCPUs (Intel Xeon).", "Together these used 2.6 vCPU-hours."]}}